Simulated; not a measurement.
{"material": "amorphous Al₀.₉Zr₀.₁O₁.₃₃N₀.₁₅ on SiGe", "family": "amorphous insulators on silicon, germanium and other cubic channels", "design": {"channel": "SiGe", "host": "Al", "guest": "Zr", "share": 0.1, "nitrogen": 0.1}, "what": "one periodic stack of amorphous Al₀.₉Zr₀.₁O₁.₃₃N₀.₁₅ and SiGe(001), with two interfaces", "formula": "Al52Zr6Ge44N10O91Si44", "method": "A stack is periodic, with two abrupt interfaces on SiGe(001), and has no native oxide, interlayer, hydrogen or fixed charge. The insulator has just enough extra anions to take the electrons of the faces' cut bonds. The channel is an unstrained, ordered cell of eight atoms, and not a random alloy. The insulator was melted and quenched between the faces by the learned potential PET-MAD, with every mass set to 25 u, under restraints that keep the channel whole, its back bonds free of anions, the anions apart and the film unpolarised. Then r²SCAN relaxed it for up to about eight steps at one k-point, with the channel's inner planes held, and lined up the two sides by the potentials at their atoms. The insulator's edges are medians over 6 cells of the glass alone, which PET-MAD quenched and r²SCAN relaxed. They are from PBE0 with 1/ε∞ of exact exchange, in one snapshot of PET-MAD's zero-point and 300 K vibrations. The channel's edges are HSE06's at r²SCAN's lattice, with the valence edge raised as spin–orbit coupling raises r²SCAN's. The code is our DFT code, but for the channel's lattice and spin–orbit shift and the glass's ε∞, which are VASP's.", "check_against_measurements": {"summary": "This method failed its check, against internal photoemission from one group on 12 channels and photoemission from seven groups on silicon. Between channels, a change in the insulator's conduction edge over the channel's valence edge was 0.68 eV off (root mean square), where 0.5 was allowed and predicting no change gives 0.70. A change of insulator was 0.69 eV off for electrons, against 0.64, and 0.87 for holes, against 0.92. Without silica, both were about twice as far off as predicting no change. Against internal photoemission, the conduction edges of insulators other than silica lay 0.5 eV too low on silicon, on average, and 0.5 eV too high on germanium. Barriers for holes were 0.7 eV too high on average, and Al₂O₃'s and HfO₂'s on silicon 0.9 to 2.3 eV too high. Nine of the alloy channels weren't compared, SiGe among them. The channel's gap, which the barrier for electrons subtracts, is unchecked, as are the density, the permittivity and the bonds.", "properties": {}}, "caveats": ["The potential feels no long-range field, and it sets where the ions near the interface end up, and so the interface's dipole. Melting eight pairs again in r²SCAN moved their mean barriers by up to 0.7 eV, and the standard errors leave that out.", "A stack has a gap if r²SCAN gives it over 0.3 eV at its one k-point. The others are averaged in, and the mean is unsound if they are the majority.", "By our own rule, a cell is partly crystallised if its cations' strongest Bragg peak is over half a perfect crystal's. Glassy ones have 0.15 to 0.4 of it, and some lie between.", "The hybrid's gaps of these glasses can miss those of real films by about 2 eV either way. Silica's is 9.9 eV against a measured 8.9 (Afanas'ev and Stesmans, 2000)."], "this_stack": {"electron_barrier_ev": 2.051, "hole_barrier_ev": 3.602, "r2scan_gap_at_one_k_point_ev": 0.439}, "mean_of_all_stacks": {"electron_barrier_ev": 2.178, "hole_barrier_ev": 3.475, "percent_with_a_gap": 100.0}, "partly_crystallised": false, "strongest_bragg_peak_of_the_cations": 0.17, "mean_atom_of_the_channel_faces": {"bonds_to_insulator_anions": 2.0, "bonds_to_insulator_cations": 0.125, "bonds_along_the_face": 0.0, "share_with_under_four_bonds": 0.062}, "largest_force_left_ev_angstrom": 0.086, "quench_ps": 13.8, "structure_from_learned_potential": {"lattice_angstrom": [[11.106, 0.0, 0.0], [0.0, 11.106, 0.0], [0.0, 0.0, 31.756]], "sites_fractional": [["Si", 0.0294, 0.0188, 0.4407], ["Ge", 0.2325, 0.22, 0.4359], ["Si", 0.9857, 0.4785, 0.4387], ["Ge", 0.2762, 0.7766, 0.4297], ["Si", 0.487, 0.9828, 0.4367], ["Ge", 0.7633, 0.2681, 0.4419], ["Si", 0.5169, 0.5275, 0.4384], ["Ge", 0.7338, 0.7311, 0.4307], ["Si", 0.1248, 0.3747, 0.3951], ["Ge", 0.3854, 0.1235, 0.3922], ["Si", 0.1227, 0.8851, 0.3921], ["Ge", 0.3898, 0.6288, 0.3895], ["Si", 0.6215, 0.3816, 0.3957], ["Ge", 0.8863, 0.1291, 0.3969], ["Si", 0.625, 0.8821, 0.392], ["Ge", 0.8875, 0.6206, 0.3925], ["Si", 0.0058, 0.2518, 0.3503], ["Ge", 0.2507, 0.0042, 0.3487], ["Si", 0.006, 0.7523, 0.3501], ["Ge", 0.2497, 0.5019, 0.3511], ["Si", 0.5064, 0.2542, 0.3508], ["Ge", 0.7544, 0.0075, 0.3513], ["Si", 0.5092, 0.7559, 0.3476], ["Ge", 0.7484, 0.5014, 0.3502], ["Si", 0.1223, 0.125, 0.306], ["Ge", 0.3778, 0.375, 0.306], ["Si", 0.1223, 0.625, 0.306], ["Ge", 0.3778, 0.875, 0.306], ["Si", 0.6223, 0.125, 0.306], ["Ge", 0.8778, 0.375, 0.306], ["Si", 0.6223, 0.625, 0.306], ["Ge", 0.8778, 0.875, 0.306], ["Si", 0.0027, 0.0, 0.2623], ["Ge", 0.2472, 0.25, 0.2623], ["Si", 0.0027, 0.5, 0.2623], ["Ge", 0.2472, 0.75, 0.2623], ["Si", 0.5027, 0.0, 0.2623], ["Ge", 0.7472, 0.25, 0.2623], ["Si", 0.5027, 0.5, 0.2623], ["Ge", 0.7472, 0.75, 0.2623], ["Si", 0.1223, 0.375, 0.2186], ["Ge", 0.3778, 0.125, 0.2186], ["Si", 0.1223, 0.875, 0.2186], ["Ge", 0.3778, 0.625, 0.2186], ["Si", 0.6223, 0.375, 0.2186], ["Ge", 0.8778, 0.125, 0.2186], ["Si", 0.6223, 0.875, 0.2186], ["Ge", 0.8778, 0.625, 0.2186], ["Si", 0.0027, 0.25, 0.1749], ["Ge", 0.2472, 0.0, 0.1749], ["Si", 0.0027, 0.75, 0.1749], ["Ge", 0.2472, 0.5, 0.1749], ["Si", 0.5027, 0.25, 0.1749], ["Ge", 0.7472, 0.0, 0.1749], ["Si", 0.5027, 0.75, 0.1749], ["Ge", 0.7472, 0.5, 0.1749], ["Si", 0.1223, 0.125, 0.1312], ["Ge", 0.3778, 0.375, 0.1312], ["Si", 0.1223, 0.625, 0.1312], ["Ge", 0.3778, 0.875, 0.1312], ["Si", 0.6223, 0.125, 0.1312], ["Ge", 0.8778, 0.375, 0.1312], ["Si", 0.6223, 0.625, 0.1312], ["Ge", 0.8778, 0.875, 0.1312], ["Si", 0.9941, 0.0077, 0.0844], ["Ge", 0.2451, 0.2489, 0.0857], ["Si", 0.0091, 0.4931, 0.0884], ["Ge", 0.2448, 0.7528, 0.0884], ["Si", 0.5003, 0.0003, 0.0874], ["Ge", 0.7475, 0.2511, 0.083], ["Si", 0.5022, 0.5026, 0.0851], ["Ge", 0.75, 0.7506, 0.0865], ["Si", 0.1127, 0.3669, 0.0402], ["Ge", 0.3819, 0.128, 0.0421], ["Si", 0.1234, 0.881, 0.0455], ["Ge", 0.3642, 0.6248, 0.0445], ["Si", 0.624, 0.3814, 0.0379], ["Ge", 0.8709, 0.1294, 0.0331], ["Si", 0.6138, 0.8728, 0.0443], ["Ge", 0.9041, 0.6339, 0.0482], ["Si", 0.002, 0.2537, 0.9864], ["Ge", 0.2246, 0.0245, 0.0009], ["Si", 0.0314, 0.7471, 0.9999], ["Ge", 0.2614, 0.4743, 0.9985], ["Si", 0.4786, 0.2692, 0.9961], ["Ge", 0.706, 0.0143, 0.9945], ["Si", 0.4758, 0.7583, 0.003], ["Ge", 0.7802, 0.5126, 0.004], ["O", 0.5844, 0.0021, 0.7729], ["O", 0.0618, 0.5643, 0.6981], ["O", 0.7099, 0.8964, 0.7141], ["O", 0.2439, 0.9353, 0.6625], ["Al", 0.1122, 0.4801, 0.7415], ["Al", 0.3718, 0.7321, 0.8477], ["Al", 0.8067, 0.7885, 0.946], ["N", 0.1721, 0.1591, 0.6985], ["Al", 0.9306, 0.2244, 0.7488], ["Zr", 0.9309, 0.0867, 0.5855], ["O", 0.6072, 0.5507, 0.5459], ["Zr", 0.1549, 0.1022, 0.8173], ["O", 0.6867, 0.9376, 0.8519], ["O", 0.6081, 0.1344, 0.9737], ["O", 0.8661, 0.7076, 0.6788], ["Al", 0.3187, 0.5943, 0.498], ["O", 0.8053, 0.27, 0.7763], ["N", 0.4164, 0.4822, 0.4759], ["Al", 0.8798, 0.4869, 0.9298], ["O", 0.3164, 0.5413, 0.5495], ["O", 0.9223, 0.8226, 0.98], ["O", 0.2436, 0.715, 0.4799], ["Al", 0.9918, 0.4102, 0.8037], ["Al", 0.5448, 0.1489, 0.9225], ["O", 0.0104, 0.9283, 0.7073], ["Al", 0.1502, 0.6429, 0.826], ["O", 0.8212, 0.5523, 0.5206], ["Al", 0.6888, 0.6511, 0.5089], ["O", 0.0045, 0.2446, 0.9323], ["O", 0.5396, 0.2331, 0.6273], ["Al", 0.6511, 0.4968, 0.6893], ["O", 0.5755, 0.487, 0.8972], ["O", 0.1772, 0.7581, 0.7142], ["O", 0.8943, 0.4057, 0.9773], ["N", 0.2443, 0.4616, 0.9413], ["Zr", 0.1871, 0.1236, 0.5301], ["O", 0.3223, 0.0502, 0.8172], ["O", 0.4834, 0.6438, 0.6112], ["O", 0.3838, 0.8853, 0.4477], ["O", 0.3959, 0.8055, 0.8959], ["Al", 0.2623, 0.2576, 0.728], ["O", 0.4358, 0.2564, 0.9439], ["Al", 0.0573, 0.2303, 0.6673], ["O", 0.1001, 0.3608, 0.6369], ["Al", 0.63, 0.6677, 0.5891], ["O", 0.6619, 0.1651, 0.6997], ["O", 0.8837, 0.3788, 0.4482], ["O", 0.6376, 0.7739, 0.5449], ["O", 0.0207, 0.3544, 0.7518], ["O", 0.4804, 0.8531, 0.8271], ["O", 0.1266, 0.9255, 0.788], ["O", 0.7913, 0.7685, 0.4834], ["Al", 0.6138, 0.6154, 0.9272], ["O", 0.3912, 0.772, 0.6752], ["O", 0.7833, 0.1535, 0.6181], ["Al", 0.1601, 0.5906, 0.9224], ["O", 0.6037, 0.2304, 0.8828], ["O", 0.7639, 0.5737, 0.6024], ["Zr", 0.3874, 0.3583, 0.5274], ["Al", 0.4348, 0.9683, 0.7929], ["O", 0.7135, 0.7436, 0.794], ["O", 0.115, 0.1384, 0.98], ["N", 0.9829, 0.7432, 0.5489], ["O", 0.2681, 0.7294, 0.8029], ["O", 0.3549, 0.3983, 0.8596], ["O", 0.2344, 0.9971, 0.9417], ["Al", 0.7277, 0.7843, 0.6772], ["Al", 0.7405, 0.4663, 0.56], ["O", 0.2362, 0.2572, 0.7844], ["O", 0.4867, 0.0304, 0.688], ["Al", 0.8694, 0.6731, 0.7929], ["O", 0.494, 0.6261, 0.8349], ["N", 0.1412, 0.4982, 0.7992], ["O", 0.8557, 0.9462, 0.7994], ["N", 0.059, 0.7767, 0.636], ["Al", 0.9781, 0.5844, 0.5274], ["Al", 0.1335, 0.121, 0.9205], ["O", 0.0014, 0.5632, 0.9049], ["N", 0.772, 0.6073, 0.9491], ["O", 0.0205, 0.2203, 0.5594], ["Al", 0.551, 0.884, 0.8788], ["O", 0.2352, 0.2988, 0.5605], ["Al", 0.3308, 0.6363, 0.5931], ["Al", 0.0937, 0.3551, 0.5791], ["Al", 0.5117, 0.1889, 0.6772], ["Zr", 0.8923, 0.7073, 0.6142], ["O", 0.8871, 0.814, 0.8974], ["O", 0.0075, 0.1045, 0.7729], ["O", 0.6376, 0.4152, 0.8256], ["O", 0.8314, 0.1339, 0.8816], ["O", 0.1204, 0.6815, 0.9664], ["O", 0.5323, 0.6676, 0.969], ["Al", 0.2255, 0.8263, 0.7615], ["O", 0.5417, 0.0416, 0.4784], ["O", 0.4795, 0.496, 0.688], ["O", 0.2618, 0.5924, 0.6417], ["Al", 0.6909, 0.9058, 0.5725], ["Al", 0.474, 0.6433, 0.6672], ["Zr", 0.8695, 0.9776, 0.8642], ["O", 0.8338, 0.9556, 0.5512], ["O", 0.3005, 0.2559, 0.4859], ["Al", 0.9818, 0.9352, 0.7626], ["Al", 0.368, 0.9177, 0.9318], ["O", 0.7308, 0.3147, 0.5622], ["O", 0.7327, 0.3905, 0.6644], ["O", 0.3412, 0.0505, 0.5371], ["Al", 0.6382, 0.205, 0.5853], ["O", 0.8209, 0.3823, 0.8933], ["O", 0.032, 0.4911, 0.5671], ["Al", 0.4725, 0.4145, 0.7359], ["N", 0.6234, 0.627, 0.4555], ["Al", 0.6683, 0.3669, 0.8788], ["O", 0.4255, 0.2678, 0.717], ["Al", 0.2722, 0.3929, 0.8105], ["Al", 0.6496, 0.6763, 0.8409], ["Al", 0.7697, 0.2398, 0.6667], ["O", 0.8658, 0.5086, 0.7863], ["O", 0.0086, 0.2996, 0.8413], ["O", 0.0323, 0.0932, 0.637], ["O", 0.3955, 0.866, 0.9824], ["O", 0.3573, 0.9096, 0.7478], ["Al", 0.3149, 0.3361, 0.9114], ["O", 0.7934, 0.6171, 0.852], ["Al", 0.2224, 0.7687, 0.6554], ["Al", 0.1074, 0.8249, 0.5802], ["O", 0.6064, 0.0418, 0.5668], ["Al", 0.4933, 0.0806, 0.529], ["O", 0.488, 0.0061, 0.9092], ["O", 0.4097, 0.4405, 0.7854], ["O", 0.0469, 0.5415, 0.479], ["Al", 0.4879, 0.4685, 0.8383], ["N", 0.1324, 0.1119, 0.4638], ["O", 0.6321, 0.4466, 0.7424], ["O", 0.6303, 0.6562, 0.6823], ["Al", 0.9018, 0.85, 0.5139], ["O", 0.0011, 0.6963, 0.8296], ["O", 0.2247, 0.6478, 0.8747], ["N", 0.7256, 0.8107, 0.6189], ["O", 0.9126, 0.2265, 0.6925], ["Al", 0.6989, 0.9051, 0.7964], ["O", 0.0896, 0.982, 0.5613], ["O", 0.2581, 0.7745, 0.59], ["O", 0.9669, 0.9363, 0.4752], ["Al", 0.9212, 0.674, 0.8759], ["Al", 0.1661, 0.487, 0.6651], ["O", 0.9498, 0.7598, 0.7547], ["O", 0.0602, 0.0482, 0.8731], ["Al", 0.6235, 0.0216, 0.7189], ["O", 0.2326, 0.4139, 0.7116], ["O", 0.2305, 0.214, 0.8925], ["Al", 0.1156, 0.0147, 0.6788], ["Al", 0.0118, 0.7499, 0.7005], ["O", 0.3841, 0.3754, 0.009], ["O", 0.7187, 0.9201, 0.9484], ["Al", 0.736, 0.4054, 0.7818], ["Al", 0.9223, 0.259, 0.8846], ["O", 0.626, 0.7423, 0.8918], ["Al", 0.3754, 0.9213, 0.6925], ["O", 0.5123, 0.2382, 0.5401]]}, "structure_after_r2scan": {"lattice_angstrom": [[11.106, 0.0, 0.0], [0.0, 11.106, 0.0], [0.0, 0.0, 31.756]], "sites_fractional": [["Si", 0.021, 0.0131, 0.442], ["Ge", 0.2284, 0.2104, 0.4372], ["Si", 0.0, 0.472, 0.4414], ["Ge", 0.2721, 0.776, 0.4329], ["Si", 0.4837, 0.9791, 0.4379], ["Ge", 0.7689, 0.271, 0.4562], ["Si", 0.4984, 0.5246, 0.4423], ["Ge", 0.7249, 0.7211, 0.4323], ["Si", 0.1287, 0.3679, 0.3952], ["Ge", 0.3849, 0.1218, 0.3931], ["Si", 0.12, 0.8816, 0.3923], ["Ge", 0.3831, 0.6279, 0.3896], ["Si", 0.6238, 0.3738, 0.3989], ["Ge", 0.8739, 0.1344, 0.3985], ["Si", 0.6239, 0.8782, 0.3937], ["Ge", 0.8884, 0.6164, 0.3963], ["Si", 0.0015, 0.2475, 0.3516], ["Ge", 0.2493, 0.0023, 0.3496], ["Si", 0.0024, 0.7486, 0.3509], ["Ge", 0.2477, 0.4987, 0.3505], ["Si", 0.5066, 0.2549, 0.3515], ["Ge", 0.7528, 0.0051, 0.3518], ["Si", 0.5071, 0.7542, 0.3488], ["Ge", 0.7461, 0.497, 0.3527], ["Si", 0.1223, 0.125, 0.306], ["Ge", 0.3778, 0.375, 0.306], ["Si", 0.1223, 0.625, 0.306], ["Ge", 0.3778, 0.875, 0.306], ["Si", 0.6223, 0.125, 0.306], ["Ge", 0.8778, 0.375, 0.306], ["Si", 0.6223, 0.625, 0.306], ["Ge", 0.8778, 0.875, 0.306], ["Si", 0.0027, 0.0, 0.2623], ["Ge", 0.2472, 0.25, 0.2623], ["Si", 0.0027, 0.5, 0.2623], ["Ge", 0.2472, 0.75, 0.2623], ["Si", 0.5027, 0.0, 0.2623], ["Ge", 0.7472, 0.25, 0.2623], ["Si", 0.5027, 0.5, 0.2623], ["Ge", 0.7472, 0.75, 0.2623], ["Si", 0.1223, 0.375, 0.2186], ["Ge", 0.3778, 0.125, 0.2186], ["Si", 0.1223, 0.875, 0.2186], ["Ge", 0.3778, 0.625, 0.2186], ["Si", 0.6223, 0.375, 0.2186], ["Ge", 0.8778, 0.125, 0.2186], ["Si", 0.6223, 0.875, 0.2186], ["Ge", 0.8778, 0.625, 0.2186], ["Si", 0.0027, 0.25, 0.1749], ["Ge", 0.2472, 0.0, 0.1749], ["Si", 0.0027, 0.75, 0.1749], ["Ge", 0.2472, 0.5, 0.1749], ["Si", 0.5027, 0.25, 0.1749], ["Ge", 0.7472, 0.0, 0.1749], ["Si", 0.5027, 0.75, 0.1749], ["Ge", 0.7472, 0.5, 0.1749], ["Si", 0.1223, 0.125, 0.1312], ["Ge", 0.3778, 0.375, 0.1312], ["Si", 0.1223, 0.625, 0.1312], ["Ge", 0.3778, 0.875, 0.1312], ["Si", 0.6223, 0.125, 0.1312], ["Ge", 0.8778, 0.375, 0.1312], ["Si", 0.6223, 0.625, 0.1312], ["Ge", 0.8778, 0.875, 0.1312], ["Si", 0.9936, 0.0066, 0.085], ["Ge", 0.2448, 0.2481, 0.086], ["Si", 0.008, 0.4928, 0.089], ["Ge", 0.2449, 0.7525, 0.0896], ["Si", 0.5003, 0.9998, 0.088], ["Ge", 0.7476, 0.2507, 0.0834], ["Si", 0.5013, 0.502, 0.0856], ["Ge", 0.7501, 0.7513, 0.0876], ["Si", 0.1116, 0.3663, 0.0408], ["Ge", 0.3816, 0.125, 0.0424], ["Si", 0.1228, 0.8782, 0.0468], ["Ge", 0.3622, 0.624, 0.0455], ["Si", 0.6236, 0.3801, 0.0387], ["Ge", 0.8684, 0.1251, 0.0338], ["Si", 0.614, 0.8713, 0.0454], ["Ge", 0.9019, 0.6339, 0.0493], ["Si", 0.0033, 0.2449, 0.9895], ["Ge", 0.2244, 0.0197, 0.0028], ["Si", 0.0295, 0.7456, 0.0016], ["Ge", 0.2603, 0.4723, 0.0005], ["Si", 0.4764, 0.2688, 0.998], ["Ge", 0.7046, 0.0095, 0.9955], ["Si", 0.4741, 0.7592, 0.0057], ["Ge", 0.7789, 0.5109, 0.0063], ["O", 0.5734, 0.9882, 0.7744], ["O", 0.051, 0.5487, 0.6994], ["O", 0.6983, 0.8789, 0.7163], ["O", 0.2319, 0.9213, 0.6642], ["Al", 0.1005, 0.4654, 0.743], ["Al", 0.3614, 0.7209, 0.8496], ["Al", 0.8072, 0.7842, 0.9481], ["N", 0.1574, 0.1436, 0.7013], ["Al", 0.9178, 0.2117, 0.7506], ["Zr", 0.9214, 0.0756, 0.5865], ["O", 0.601, 0.5384, 0.5461], ["Zr", 0.1423, 0.0844, 0.8173], ["O", 0.6753, 0.9305, 0.8535], ["O", 0.6074, 0.1284, 0.9749], ["O", 0.8537, 0.6938, 0.6794], ["Al", 0.2511, 0.5666, 0.4945], ["O", 0.7952, 0.2604, 0.7794], ["N", 0.3873, 0.4788, 0.4762], ["Al", 0.8729, 0.4827, 0.9318], ["O", 0.2859, 0.5296, 0.5484], ["O", 0.9236, 0.8239, 0.981], ["O", 0.2323, 0.7147, 0.4817], ["Al", 0.9782, 0.3977, 0.8058], ["Al", 0.5404, 0.1417, 0.9241], ["O", 0.9962, 0.9156, 0.7086], ["Al", 0.1417, 0.6298, 0.8272], ["O", 0.8175, 0.542, 0.521], ["Al", 0.6809, 0.6423, 0.5102], ["O", 0.9984, 0.2379, 0.9359], ["O", 0.5333, 0.2203, 0.6297], ["Al", 0.638, 0.4829, 0.6903], ["O", 0.5747, 0.482, 0.9033], ["O", 0.1637, 0.7444, 0.7152], ["O", 0.8905, 0.4065, 0.9801], ["N", 0.2432, 0.4589, 0.9434], ["Zr", 0.1802, 0.1153, 0.5316], ["O", 0.3105, 0.0336, 0.8185], ["O", 0.4694, 0.6281, 0.6103], ["O", 0.379, 0.8842, 0.45], ["O", 0.386, 0.7986, 0.8974], ["Al", 0.2504, 0.2422, 0.7294], ["O", 0.4332, 0.252, 0.9466], ["Al", 0.0451, 0.2161, 0.6693], ["O", 0.0911, 0.3453, 0.6388], ["Al", 0.6183, 0.6558, 0.5896], ["O", 0.6521, 0.1495, 0.7017], ["O", 0.8993, 0.377, 0.4555], ["O", 0.63, 0.763, 0.5464], ["O", 0.0091, 0.3406, 0.7544], ["O", 0.4708, 0.8407, 0.8284], ["O", 0.1137, 0.9103, 0.7886], ["O", 0.7834, 0.7584, 0.4851], ["Al", 0.6111, 0.6126, 0.9307], ["O", 0.3788, 0.7562, 0.6762], ["O", 0.7752, 0.1406, 0.6199], ["Al", 0.1546, 0.5847, 0.9244], ["O", 0.5965, 0.2255, 0.8845], ["O", 0.7537, 0.5639, 0.6031], ["Zr", 0.3768, 0.3554, 0.528], ["Al", 0.4236, 0.9536, 0.7936], ["O", 0.7023, 0.7288, 0.7974], ["O", 0.1153, 0.1341, 0.9826], ["N", 0.9762, 0.7321, 0.55], ["O", 0.2587, 0.7172, 0.804], ["O", 0.3474, 0.3892, 0.8604], ["O", 0.2289, 0.9905, 0.944], ["Al", 0.714, 0.769, 0.6783], ["Al", 0.7348, 0.4565, 0.5606], ["O", 0.225, 0.2417, 0.7862], ["O", 0.4765, 0.0144, 0.6894], ["Al", 0.8589, 0.6611, 0.7946], ["O", 0.4828, 0.6133, 0.8374], ["N", 0.13, 0.4839, 0.801], ["O", 0.8434, 0.9308, 0.8015], ["N", 0.046, 0.7661, 0.6373], ["Al", 0.9731, 0.5729, 0.5304], ["Al", 0.1297, 0.1146, 0.9221], ["O", 0.9961, 0.5575, 0.9073], ["N", 0.7708, 0.6075, 0.9522], ["O", 0.0122, 0.2096, 0.561], ["Al", 0.5403, 0.8743, 0.8798], ["O", 0.2268, 0.2895, 0.5622], ["Al", 0.3154, 0.6227, 0.5915], ["Al", 0.085, 0.3426, 0.5811], ["Al", 0.502, 0.1726, 0.6787], ["Zr", 0.8801, 0.6986, 0.6151], ["O", 0.883, 0.8061, 0.8985], ["O", 0.9914, 0.09, 0.775], ["O", 0.6278, 0.4118, 0.828], ["O", 0.8244, 0.1223, 0.8884], ["O", 0.1175, 0.677, 0.9686], ["O", 0.5316, 0.6686, 0.9721], ["Al", 0.214, 0.8118, 0.7621], ["O", 0.5349, 0.0396, 0.4801], ["O", 0.4669, 0.4801, 0.688], ["O", 0.2513, 0.5776, 0.642], ["Al", 0.6799, 0.896, 0.5739], ["Al", 0.4587, 0.6265, 0.6663], ["Zr", 0.8548, 0.9692, 0.8665], ["O", 0.8252, 0.9413, 0.5535], ["O", 0.2938, 0.2448, 0.4882], ["Al", 0.9672, 0.9202, 0.7638], ["Al", 0.3617, 0.9107, 0.9334], ["O", 0.7248, 0.3059, 0.5656], ["O", 0.7227, 0.3771, 0.6668], ["O", 0.3332, 0.0429, 0.5401], ["Al", 0.6277, 0.1969, 0.5863], ["O", 0.812, 0.3738, 0.8973], ["O", 0.0187, 0.4783, 0.5705], ["Al", 0.4583, 0.3991, 0.7356], ["N", 0.612, 0.6192, 0.4575], ["Al", 0.6591, 0.3638, 0.8819], ["O", 0.4141, 0.2508, 0.7184], ["Al", 0.2593, 0.3773, 0.8122], ["Al", 0.6404, 0.6584, 0.8441], ["Al", 0.7581, 0.2261, 0.6681], ["O", 0.8534, 0.4974, 0.788], ["O", 0.9951, 0.291, 0.8446], ["O", 0.0203, 0.0798, 0.6387], ["O", 0.391, 0.864, 0.9846], ["O", 0.3459, 0.8949, 0.7487], ["Al", 0.312, 0.3329, 0.9137], ["O", 0.7868, 0.6055, 0.8555], ["Al", 0.2108, 0.755, 0.6557], ["Al", 0.0975, 0.8153, 0.5814], ["O", 0.5976, 0.0338, 0.5679], ["Al", 0.484, 0.0764, 0.5304], ["O", 0.483, 0.9978, 0.9113], ["O", 0.3959, 0.4264, 0.7853], ["O", 0.0753, 0.5261, 0.4845], ["Al", 0.4743, 0.457, 0.8353], ["N", 0.1254, 0.1046, 0.4649], ["O", 0.6174, 0.4326, 0.7438], ["O", 0.6155, 0.6414, 0.6826], ["Al", 0.894, 0.8406, 0.5149], ["O", 0.9929, 0.684, 0.8302], ["O", 0.217, 0.6391, 0.8759], ["N", 0.7117, 0.7999, 0.6207], ["O", 0.9002, 0.2134, 0.6944], ["Al", 0.6867, 0.8902, 0.7982], ["O", 0.0806, 0.972, 0.5629], ["O", 0.2462, 0.763, 0.5928], ["O", 0.9575, 0.9319, 0.4769], ["Al", 0.9156, 0.6657, 0.8771], ["Al", 0.1558, 0.4729, 0.6665], ["O", 0.936, 0.747, 0.7557], ["O", 0.0554, 0.0429, 0.8748], ["Al", 0.6135, 0.0056, 0.7203], ["O", 0.222, 0.399, 0.7134], ["O", 0.2269, 0.2111, 0.8969], ["Al", 0.1031, 0.0003, 0.6801], ["Al", 0.9986, 0.7392, 0.7012], ["O", 0.387, 0.3785, 0.0111], ["O", 0.7201, 0.9163, 0.9493], ["Al", 0.7235, 0.3951, 0.7831], ["Al", 0.9124, 0.2502, 0.8886], ["O", 0.6165, 0.7341, 0.8931], ["Al", 0.3643, 0.9057, 0.6933], ["O", 0.5025, 0.2335, 0.5429]]}, "definitions": "The barrier for holes is the channel's valence edge less the insulator's, and that for electrons is the insulator's conduction edge less the channel's. By our own rule, the glass's valence edge passes over one filled level for every 20 anions, which in oxides usually puts it 0.2 to 0.7 eV under the highest, and with nitrogen can put it further. Its conduction edge passes over up to as many empty levels that are spread over fewer than ten atoms.", "run_times": ["r²SCAN and HSE06 on the channel's crystal in our DFT code (8 atoms): 40 s on 16 vCPUs (AMD EPYC).", "melt, quench and vibrations of the glass with PET-MAD, 6 runs (124 atoms): 1,903 to 2,320 s each on 4 vCPUs (AMD EPYC).", "r²SCAN relaxation of the glass in our DFT code, 6 runs (124 atoms): 121 to 415 s each on 16 vCPUs (AMD EPYC, Intel Xeon).", "levels of the glass in our DFT code, once with HSE06 and twice with dielectric-dependent PBE0, 6 runs (124 atoms): 159 to 319 s each on 16 vCPUs (AMD EPYC, Intel Xeon).", "melt and quench of the insulator on the channel with PET-MAD, 10 runs (247 atoms): 675 to 2,429 s each on 16 vCPUs (AMD EPYC, Intel Xeon).", "r²SCAN relaxation of the stack in our DFT code, 10 runs (247 atoms): 156 to 357 s each on 16 vCPUs (AMD EPYC, Intel Xeon)."]}